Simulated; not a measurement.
{"formula": "YbMoO4Cl", "space_group": "P-1", "property": "infrared spectrum", "method": {"name": "r²SCAN, from the harmonic vibrations at Γ and the Born charges, with those charges from Berry phases, and with the electronic permittivity in HSE06", "program": "dft", "known_error": "In our tests of r²SCAN on 200 measured infrared and Raman lines of 41 crystals, half of the frequencies were within 1.6% and nine in ten within 7%, soft ones worst, but no intensity was compared with a measurement; none of those tests was on a magnet."}, "notes": ["In our tests HSE06's electronic permittivity was 5% below the measured one in MnO, and 7 to 25% below PBEsol+U's in four oxides.", "By symmetry, the optical modes are 21Ag, seen in Raman spectra alone; and 18Au, seen in infrared spectra alone.", "Only a few kinds of bond are examined in naming a mode's motion, so it may also stretch others.", "The lines are at their harmonic, transverse frequencies. Stability away from Γ wasn't calculated. Intensities are areas, averaged over directions and for a mole of the formula as it's written. A relative one has the largest as 100, and is null where symmetry forbids the line. Only the main shares of the kinetic energy are given.", "The values leave out spin–orbit coupling.", "The remaining notes are on the crystal's structure and ground state.", "r²SCAN binds trivalent Yb too weakly, by about 0.6 eV for each Yb atom beyond its usual error, and divalent YbCl₂ by 0.4, in our tests against measurement. It also puts Yb's filled 4f levels too high, which narrows the gap of a compound of divalent Yb or closes it.", "Beside the open 4f shell of trivalent Ce, Eu or Yb, the gap in r²SCAN usually opens at the 4f levels, and was 4 to 8 times too narrow in our tests on five oxides.", "r²SCAN can choose the wrong magnetic order, or give one to a crystal that really has none."], "caution": "Some of these results are doubtful; see the notes after them.", "structure": {"cell": {"a": 5.9, "b": 6.506, "c": 6.856, "alpha": 73.89, "beta": 77.69, "gamma": 70.92}, "sites": [["Yb", "2i", 0.2424, 0.2006, 0.3657], ["Mo", "2i", 0.3815, 0.356, 0.7643], ["O", "2i", 0.0944, 0.5201, 0.6989], ["O", "2i", 0.3608, 0.251, 0.0292], ["O", "2i", 0.4197, 0.4775, 0.3077], ["O", "2i", 0.475, 0.1312, 0.63], ["Cl", "2i", 0.0007, 0.9652, 0.2716]], "relaxed_in": "r²SCAN", "starting_structure": "a calculated one from the Materials Project"}, "values": {"infrared_active_lines": 18, "strongest_line_cm-1": 891, "its_intensity_km_per_mol": 1657, "total_intensity_km_per_mol": 5787, "highest_polar_longitudinal_frequency_cm-1": 1004, "lines": [{"frequency_cm-1": 64, "symmetry": "Ag", "relative_intensity": null, "raman_active": true, "kinetic_energy": "Cl 38%, Yb 36%, O 20%"}, {"frequency_cm-1": 85, "symmetry": "Ag", "relative_intensity": null, "raman_active": true, "kinetic_energy": "O 38%, Yb 32%, Cl 25%"}, {"frequency_cm-1": 88, "symmetry": "Ag", "relative_intensity": null, "raman_active": true, "kinetic_energy": "O 39%, Mo 36%, Yb 24%"}, {"frequency_cm-1": 90, "symmetry": "Au", "relative_intensity": 0, "raman_active": false, "kinetic_energy": "Cl 63%, O 25%"}, {"frequency_cm-1": 97, "symmetry": "Ag", "relative_intensity": null, "raman_active": true, "kinetic_energy": "Yb 47%, O 21%, Cl 18%"}, {"frequency_cm-1": 106, "symmetry": "Ag", "relative_intensity": null, "raman_active": true, "kinetic_energy": "O 31%, Yb 30%, Mo 20%"}, {"frequency_cm-1": 115, "symmetry": "Ag", "relative_intensity": null, "raman_active": true, "kinetic_energy": "Yb 41%, O 33%, Mo 19%"}, {"frequency_cm-1": 121, "symmetry": "Au", "relative_intensity": 2, "raman_active": false, "kinetic_energy": "O 52%, Mo 17%, Yb 16%"}, {"frequency_cm-1": 130, "symmetry": "Au", "relative_intensity": 5, "raman_active": false, "kinetic_energy": "Cl 32%, Yb 27%, O 24%"}, {"frequency_cm-1": 148, "symmetry": "Ag", "relative_intensity": null, "raman_active": true, "kinetic_energy": "O 45%, Yb 34%, Mo 16%"}, {"frequency_cm-1": 153, "symmetry": "Au", "relative_intensity": 4, "raman_active": false, "kinetic_energy": "Cl 38%, O 27%, Yb 24%"}, {"frequency_cm-1": 166, "symmetry": "Au", "relative_intensity": 12, "raman_active": false, "kinetic_energy": "O 45%, Yb 33%"}, {"frequency_cm-1": 183, "symmetry": "Au", "relative_intensity": 13, "raman_active": false, "kinetic_energy": "Yb 38%, O 29%, Cl 20%"}, {"frequency_cm-1": 184, "symmetry": "Ag", "relative_intensity": null, "raman_active": true, "kinetic_energy": "Mo 34%, O 24%, Yb 23%"}, {"frequency_cm-1": 201, "symmetry": "Ag", "relative_intensity": null, "raman_active": true, "kinetic_energy": "Cl 46%, O 30%"}, {"frequency_cm-1": 203, "symmetry": "Au", "relative_intensity": 5, "raman_active": false, "kinetic_energy": "Cl 56%, O 32%"}, {"frequency_cm-1": 217, "symmetry": "Ag", "relative_intensity": null, "raman_active": true, "kinetic_energy": "Cl 53%, O 38%"}, {"frequency_cm-1": 229, "symmetry": "Au", "relative_intensity": 1, "raman_active": false, "kinetic_energy": "O 68%, Cl 17%"}, {"frequency_cm-1": 232, "symmetry": "Ag", "relative_intensity": null, "raman_active": true, "kinetic_energy": "O 44%, Cl 29%, Mo 20%"}, {"frequency_cm-1": 234, "symmetry": "Au", "relative_intensity": 3, "raman_active": false, "kinetic_energy": "O 74%", "motion": "turns MoO₄ groups"}, {"frequency_cm-1": 236, "symmetry": "Ag", "relative_intensity": null, "raman_active": true, "kinetic_energy": "O 44%, Mo 26%, Cl 24%"}, {"frequency_cm-1": 280, "symmetry": "Au", "relative_intensity": 1, "raman_active": false, "kinetic_energy": "O 79%, Mo 18%", "motion": "bends MoO₄ groups"}, {"frequency_cm-1": 296, "symmetry": "Ag", "relative_intensity": null, "raman_active": true, "kinetic_energy": "O 89%", "motion": "bends MoO₄ groups"}, {"frequency_cm-1": 300, "symmetry": "Au", "relative_intensity": 0, "raman_active": false, "kinetic_energy": "O 89%", "motion": "bends MoO₄ groups"}, {"frequency_cm-1": 318, "symmetry": "Ag", "relative_intensity": null, "raman_active": true, "kinetic_energy": "O 95%", "motion": "bends MoO₄ groups"}, {"frequency_cm-1": 329, "symmetry": "Au", "relative_intensity": 2, "raman_active": false, "kinetic_energy": "O 86%", "motion": "bends MoO₄ groups"}, {"frequency_cm-1": 341, "symmetry": "Ag", "relative_intensity": null, "raman_active": true, "kinetic_energy": "O 87%", "motion": "bends MoO₄ groups"}, {"frequency_cm-1": 354, "symmetry": "Au", "relative_intensity": 1, "raman_active": false, "kinetic_energy": "O 88%", "motion": "bends MoO₄ groups"}, {"frequency_cm-1": 368, "symmetry": "Ag", "relative_intensity": null, "raman_active": true, "kinetic_energy": "O 92%", "motion": "bends MoO₄ groups"}, {"frequency_cm-1": 410, "symmetry": "Ag", "relative_intensity": null, "raman_active": true, "kinetic_energy": "O 92%", "motion": "bends MoO₄ groups"}, {"frequency_cm-1": 416, "symmetry": "Au", "relative_intensity": 8, "raman_active": false, "kinetic_energy": "O 90%", "motion": "bends MoO₄ groups"}, {"frequency_cm-1": 731, "symmetry": "Au", "relative_intensity": 93, "raman_active": false, "kinetic_energy": "O 79%, Mo 21%", "motion": "stretches Mo–O antisymmetrically"}, {"frequency_cm-1": 784, "symmetry": "Ag", "relative_intensity": null, "raman_active": true, "kinetic_energy": "O 82%, Mo 18%", "motion": "stretches Mo–O antisymmetrically"}, {"frequency_cm-1": 831, "symmetry": "Ag", "relative_intensity": null, "raman_active": true, "kinetic_energy": "O 80%, Mo 20%", "motion": "stretches Mo–O antisymmetrically"}, {"frequency_cm-1": 835, "symmetry": "Au", "relative_intensity": 85, "raman_active": false, "kinetic_energy": "O 80%, Mo 20%", "motion": "stretches Mo–O antisymmetrically"}, {"frequency_cm-1": 858, "symmetry": "Ag", "relative_intensity": null, "raman_active": true, "kinetic_energy": "O 79%, Mo 21%", "motion": "stretches Mo–O antisymmetrically"}, {"frequency_cm-1": 891, "symmetry": "Au", "relative_intensity": 100, "raman_active": false, "kinetic_energy": "O 83%, Mo 17%", "motion": "stretches Mo–O antisymmetrically"}, {"frequency_cm-1": 958, "symmetry": "Au", "relative_intensity": 11, "raman_active": false, "kinetic_energy": "O 99%", "motion": "stretches Mo–O symmetrically"}, {"frequency_cm-1": 963, "symmetry": "Ag", "relative_intensity": null, "raman_active": true, "kinetic_energy": "O 99%", "motion": "stretches Mo–O symmetrically"}]}, "ground_state": {"method": "r²SCAN", "program": "dft", "energy_above_hull_meV_per_atom": 0, "magnetic_order": "ferromagnetic", "kind_of_order_is_decided_in_this_method": false}, "notes_on_the_results": {"notes": ["The second strongest line, at 731 cm⁻¹, is 93% as strong as the strongest, so a small error could make them change places.", "The Born charges, as means over directions and each element's atoms, are 4.47 for Yb, 4.61 for Mo, −2.00 for O and −1.10 for Cl. A line's dipole needn't follow from the mean Born charges, since their principal values run from −4.43 to −0.68 for O and from −1.57 to −0.74 for Cl.", "The remaining notes are on the crystal's structure and ground state.", "The crystal's relaxation began in space group C2/m with 14 atoms in the primitive cell, and didn't keep that symmetry.", "Learned potentials relaxed some other structures of this formula and put them higher, and DFT didn't calculate them, so one may still be lower.", "The magnetic order is undecided, since the lowest states are too close to rank with confidence."]}, "run_times": {"this_property": ["r²SCAN finite-difference Γ-point phonons with their ground state (14 atoms, 175 k-points, spin-polarised): 54 min on 16 vCPUs (AMD EPYC).", "r²SCAN single point with Berry-phase polarisation, 43 runs (14 atoms, 252 k-points, spin-polarised): 4.3 to 16 min each on 16 vCPUs (AMD EPYC), summing to 5.7 h.", "HSE06 single point (14 atoms, 36 k-points, spin-polarised): 13 min on 16 vCPUs (AMD EPYC).", "HSE06 DFPT permittivity and Born charges with their ground state (14 atoms, 36 k-points, spin-polarised): 43 min on 32 vCPUs (AMD EPYC).", "Together these used 132 vCPU-hours."]}}